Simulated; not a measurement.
{"formula": "K2AuSbBr6", "space_group": "P1", "property": "Mössbauer parameters", "of": {"nucleus": "121Sb"}, "method": {"name": "r²SCAN+rVV10", "program": "dft", "known_error": "In our tests its isomer shifts missed 16 measured ones by 0.5 mm/s on average, and its quadrupole couplings missed 83 measured ones of various elements, three of them Sb's, by 10% in the median."}, "notes": ["The parameters are for atoms at rest. Velocities are for the γ ray of 37.13 keV. The coupling is eQVzz, for the ground level's tabulated quadrupole moment Q of −543 mb (Stone, IAEA, INDC(NDS)-0833, 2021).", "The isomer shift is against InSb, from the density at the nucleus by a straight line that is fitted to the measured shifts of 16 sites. In our tests that line put InSb itself at +0.47 mm/s, and not at zero. How well it ranks similar crystals hasn't been tested.", "Spin–orbit coupling is left out, which can move the gradients at and beside Au and Sb. In our tests it moved some heavy elements' by next to nothing, and Bi's in Bi₂Se₃ by over half.", "The remaining notes are on the crystal's structure and ground state.", "In our tests on compounds of Rh, Ir, Pd, Pt or Au with oxygen or a halogen, the gap in r²SCAN+rVV10 was typically 30 to 50% narrower than HSE06's, which may itself be too wide.", "With spin–orbit coupling a gap in r²SCAN+rVV10 is usually too narrow, so it needn't be nearer the real one than the gap without."], "caution": "The crystal's structure or ground state is in some doubt; see the notes after the results.", "structure": {"cell": {"a": 7.855, "b": 7.8, "c": 7.711, "alpha": 59.28, "beta": 90.57, "gamma": 61.73}, "sites": [["K", "1a", 0, 0, 0], ["K", "1a", 0.4589, 0.0542, 0.3723], ["Au", "1a", 0.2204, 0.6146, 0.826], ["Sb", "1a", 0.6868, 0.5873, 0.1514], ["Br", "1a", 0.0191, 0.1139, 0.3504], ["Br", "1a", 0.3747, 0.0748, 0.9233], ["Br", "1a", 0.4557, 0.4772, 0.3775], ["Br", "1a", 0.5627, 0.5101, 0.8276], ["Br", "1a", 0.88, 0.6185, 0.407], ["Br", "1a", 0.868, 0.7722, 0.8098]], "relaxed_in": "r²SCAN+rVV10", "starting_structure": "a calculated one from the Alexandria database"}, "values": {"sites": {"Sb": {"isomer_shift_mm_per_s": -9.0, "quadrupole_coupling_mm_per_s": -1.39, "Vzz_1e21_V_per_m2": 3.17, "asymmetry": 0.12, "Vzz_axis": "at 55° to its shortest bond (to Br)"}}}, "ground_state": {"method": "r²SCAN+rVV10", "program": "dft", "energy_above_hull_meV_per_atom": 66, "magnetic_order": "none"}, "notes_on_the_results": {"notes": ["By Löwdin's projections, Sb's valence shell holds 1.95 s and 2.16 p electrons, of which the p orbital along the axis of Vzz holds 0.70 electrons, and the two across it 0.73 each on average. These counts move charge from anions to cations, so they compare only between sites with like neighbours, and to about 0.03 electron. In our tests an imbalance of under 0.2 electron followed the gradient poorly. In a few test crystals an s electron was worth about −19 mm/s of shift, and a p electron +1.", "The remaining notes are on the crystal's structure and ground state.", "The crystal's relaxation moved far from the starting structure."]}, "run_times": {"this_property": ["r²SCAN+rVV10 single point with electric field gradients (10 atoms, 5×5×5 k-mesh): 23 s on 16 vCPUs (Intel Xeon).", "r²SCAN+rVV10 single point (10 atoms, 5×5×5 k-mesh): 31 s on 16 vCPUs (Intel Xeon).", "Together these used 14 vCPU-minutes."]}}